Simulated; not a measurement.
{"material": "amorphous SiO₂/largely crystalline HfO₂ with an oxide layer of 75% V and 25% Mg", "family": "dipole layers between amorphous silica and largely crystalline hafnia", "design": {"dopant": "Mg", "codopant": "V", "share": 75}, "added_cations_1e14_per_cm2": {"Mg": 1.81, "V": 5.44}, "method": "Learned potentials made this structure. NEP89 quenched the two films, and PET-MAD relaxed them, and then, with every mass set to 25 u, melted the middle of the stack at 5000 K, held it at 3200 K for 4.5 ps, cooled it to 1400 K in 9 ps and then to 100 K, and relaxed it. r²SCAN at 500 eV (PAW, Γ point, dipole correction) then relaxed it for up to 12 steps, towards 0.12 eV/Å. Atoms tagged 0 stayed where the potentials put them, and those tagged 2 moved as one body. The undoped stacks' and crystalline oxides' values were calculated beforehand in the DFT code, with the same PAW files. A threshold shift is the vacuum step of a blank, which is the same stack with a layer of HfO₂, less this stack's.", "check_against_measurements": "This method missed its check: for six elements, differences between mean shifts were 0.32 V off, where 0.25 was allowed and predicting no change gives 0.44. That supports a large change's direction, and not its size. The other quantities are unchecked. No measured shift was compared for V.", "limits": "There is no silicon channel, gate metal or fixed charge, and the layer was put at the interface by hand. The potentials have no explicit long-range electrostatics. PET-MAD's energies favour large dipoles more than r²SCAN's do, so it probably exaggerates differences between layers. The slab's free faces can set its gap. The melt's height is fixed by an assumed volume for each oxide, which the added thickness mostly repeats.", "note": "This is one small glass. Its step scatters from glass to glass by 0.6 to 1.2 V, depending on the layer, so only the mean of many is a prediction. A state's shares are as the DFT code divides it among the atoms, and another division would give other shares.", "zero_of_the_shifts": "The blank only adds HfO₂ to HfO₂, which should shift nothing, yet its vacuum step lies 0.26 ± 0.05 V from that of the stack with no layer, for an unknown cause. So the zero of these shifts is unsure by about that much, and those from the blank were mostly more negative than the measured ones. This layer's mean shift is negative from the blank and positive from the stack with no layer, so the calculation doesn't show which way it moves a threshold.", "threshold_shift_of_all_cells_V": {"mean": -0.154, "standard_error": 0.07, "cells": 122, "mean_from_the_stack_with_no_layer": 0.121}, "r2SCAN": {"vacuum_step_hafnia_less_silica_eV": -1.128, "slab_gap_eV": 2.103, "highest_filled_state_shares": {"O": 0.94, "Si": 0.03, "Hf": 0.01, "V": 0.01, "Mg": 0.01}, "lowest_empty_state_shares": {"O": 0.27, "Si": 0.01, "Hf": 0.0, "V": 0.72, "Mg": 0.0}, "threshold_shift_V": -0.875, "largest_force_left_eV_per_angstrom": 0.119, "dopants": {"Mg": {"effective_coordination_number": 4.49, "oxygen_bond_angstrom": 2.011, "share_of_its_oxygens_on_Si": 0.22, "share_of_its_oxygens_on_Hf": 0.44}, "V": {"effective_coordination_number": 3.69, "oxygen_bond_angstrom": 1.704, "share_of_its_oxygens_on_Si": 0.24, "share_of_its_oxygens_on_Hf": 0.33}}, "Si_O_Si_bridges": 44, "oxygens_on_one_Si": 8, "O_O_bonds": 0}, "structure_from_the_learned_potentials": {"cell_angstrom": [10.5, 10.5, 30.0], "elements": "O O Si O Si Si Si O O O O Si O O O O O O O Si O Si O Si O Si Si O O Si O Si O O O O O Si O O Si O Si Si O O Si O O O O Si Si O O O Si O Si O O O O O O O O Si O Si Si O Hf O O Hf O Hf O O Hf O Hf O O O O O Hf Hf O O Hf O O O O Hf O O Hf O O O O O O O Hf Hf O O O O Hf O Hf O Hf Hf O O Hf Hf Hf O O Hf O O Hf O Hf O O O O Hf O Hf O O O O V O O O V O O O V O O V O V O O O O O O O V Mg Mg O", "tags": "0111000110110110100101010110110110111100010001011111101100011000100111012211111112222121122112112121121111221221212222211222112122222111221121211111111111111111111111111", "positions_angstrom": [[1.367, 3.552, 9.152], [1.525, 4.72, 11.434], [6.859, 4.918, 9.624], [4.718, 4.278, 12.068], [2.68, 0.043, 7.357], [1.785, 3.06, 7.656], [7.221, 2.867, 6.041], [4.888, 9.524, 13.112], [8.853, 8.818, 10.964], [1.906, 1.447, 7.589], [6.942, 10.38, 11.897], [4.29, 8.2, 12.428], [5.672, 4.278, 8.744], [9.887, 0.446, 12.875], [5.227, 6.914, 12.756], [3.459, 10.0, 8.703], [3.192, 3.052, 13.734], [0.466, 3.497, 6.731], [2.461, 7.602, 8.683], [2.81, 4.058, 14.942], [6.526, 1.433, 5.64], [1.38, 8.007, 13.23], [8.234, 2.994, 7.393], [7.906, 10.104, 10.599], [9.153, 5.465, 6.663], [5.736, 5.519, 12.132], [6.765, 0.563, 16.394], [6.089, 9.77, 6.874], [8.856, 0.919, 10.512], [5.936, 0.262, 13.162], [8.081, 5.749, 8.982], [10.416, 8.476, 10.744], [0.426, 2.314, 11.289], [5.876, 3.805, 6.254], [10.103, 4.073, 19.579], [0.118, 6.866, 10.624], [6.127, 5.962, 10.625], [1.621, 3.254, 10.741], [10.291, 7.312, 7.976], [7.688, 7.738, 7.451], [4.943, 3.433, 7.564], [8.582, 2.62, 12.593], [8.811, 6.591, 7.784], [9.366, 3.856, 6.511], [3.839, 0.305, 6.209], [3.908, 8.385, 10.854], [5.399, 0.698, 6.606], [3.855, 5.389, 14.94], [9.462, 4.969, 11.963], [7.049, 4.917, 12.901], [2.951, 7.866, 13.251], [0.333, 5.743, 11.788], [8.146, 4.074, 12.046], [5.242, 8.067, 8.664], [7.531, 3.78, 10.566], [0.686, 6.563, 13.138], [3.756, 8.474, 9.235], [8.5, 3.417, 5.121], [6.584, 8.789, 8.041], [3.045, 2.559, 11.148], [0.853, 8.869, 14.5], [1.533, 9.385, 7.06], [3.312, 3.668, 7.354], [7.314, 9.8, 9.09], [6.579, 0.316, 14.698], [0.505, 9.265, 9.453], [5.182, 1.82, 7.796], [9.577, 1.613, 11.79], [7.985, 10.386, 17.276], [4.067, 2.834, 12.413], [1.046, 8.33, 8.239], [0.855, 8.913, 11.986], [8.379, 9.628, 23.344], [4.881, 0.564, 24.872], [1.425, 6.855, 21.013], [1.288, 0.122, 19.387], [1.313, 9.392, 21.096], [4.983, 5.311, 19.481], [8.375, 9.352, 21.2], [0.966, 6.988, 16.552], [10.153, 2.564, 20.817], [10.126, 5.496, 23.063], [1.374, 4.377, 23.348], [3.129, 0.24, 23.06], [3.127, 5.488, 23.054], [6.242, 7.151, 15.502], [10.129, 0.246, 23.052], [4.698, 1.581, 20.568], [1.267, 5.342, 19.58], [6.629, 6.964, 24.445], [1.377, 0.562, 24.873], [1.414, 4.081, 21.248], [5.103, 0.04, 19.192], [1.374, 3.005, 24.822], [6.715, 6.425, 19.292], [3.279, 3.245, 16.308], [4.874, 3.006, 24.826], [8.474, 5.379, 19.54], [3.126, 2.962, 22.866], [4.907, 9.317, 21.204], [6.611, 2.657, 20.757], [8.376, 5.816, 24.879], [6.493, 3.884, 18.948], [1.436, 1.514, 20.982], [8.709, 7.75, 16.742], [5.376, 0.246, 17.187], [10.127, 8.219, 22.866], [6.628, 8.217, 22.862], [6.615, 7.911, 20.766], [10.128, 6.966, 24.451], [4.878, 5.815, 24.868], [8.426, 6.833, 21.048], [10.129, 2.97, 22.865], [8.126, 4.126, 21.15], [3.129, 6.961, 24.441], [3.128, 8.214, 22.857], [10.129, 1.713, 24.446], [6.63, 0.245, 23.055], [6.629, 1.711, 24.45], [3.07, 2.78, 20.714], [8.374, 1.555, 21.079], [8.379, 0.563, 24.872], [1.378, 9.628, 23.344], [3.128, 1.711, 24.45], [10.121, 7.945, 20.736], [3.158, 4.386, 19.406], [8.377, 8.258, 24.818], [3.083, 8.176, 20.711], [4.877, 8.256, 24.816], [8.38, 3.004, 24.82], [4.877, 4.373, 23.347], [6.629, 5.492, 23.056], [8.378, 4.38, 23.35], [9.995, 9.279, 19.167], [8.599, 8.536, 14.119], [4.663, 6.856, 20.696], [1.38, 8.256, 24.817], [4.879, 9.627, 23.344], [3.211, 9.712, 19.311], [8.337, 0.113, 19.531], [1.38, 5.815, 24.874], [1.174, 4.467, 17.664], [6.623, 2.966, 22.869], [4.569, 5.949, 17.558], [8.065, 7.263, 15.323], [9.747, 0.081, 15.511], [4.998, 4.076, 21.18], [1.3, 4.467, 14.931], [9.857, 9.768, 14.148], [6.742, 1.316, 19.243], [1.327, 9.492, 17.434], [7.171, 2.168, 16.474], [7.124, 3.743, 17.189], [8.591, 4.613, 17.437], [6.646, 9.235, 19.29], [2.089, 7.946, 17.225], [10.068, 1.259, 19.195], [1.933, 2.897, 17.382], [8.886, 5.886, 14.999], [5.155, 1.642, 12.7], [6.198, 4.611, 16.22], [2.461, 7.181, 18.765], [2.474, 1.859, 18.773], [0.881, 1.996, 16.622], [3.575, 7.853, 16.189], [4.683, 6.488, 15.999], [10.486, 5.183, 16.138], [9.74, 9.391, 17.156], [10.108, 6.548, 19.188]]}, "structure_after_r2SCAN": {"cell_angstrom": [10.5, 10.5, 30.0], "elements": "O O Si O Si Si Si O O O O Si O O O O O O O Si O Si O Si O Si Si O O Si O Si O O O O O Si O O Si O Si Si O O Si O O O O Si Si O O O Si O Si O O O O O O O O Si O Si Si O Hf O O Hf O Hf O O Hf O Hf O O O O O Hf Hf O O Hf O O O O Hf O O Hf O O O O O O O Hf Hf O O O O Hf O Hf O Hf Hf O O Hf Hf Hf O O Hf O O Hf O Hf O O O O Hf O Hf O O O O V O O O V O O O V O O V O V O O O O O O O V Mg Mg O", "tags": "0111000110110110100101010110110110111100010001011111101100011000100111012211111112222121122112112121121111221221212222211222112122222111221121211111111111111111111111111", "positions_angstrom": [[1.367, 3.552, 9.152], [1.378, 4.786, 11.432], [6.836, 4.953, 9.63], [4.538, 4.386, 12.035], [2.68, 0.043, 7.357], [1.785, 3.06, 7.656], [7.221, 2.867, 6.041], [4.734, 9.631, 13.02], [8.814, 8.926, 10.99], [1.906, 1.447, 7.589], [6.825, 10.455, 11.866], [4.165, 8.266, 12.42], [5.672, 4.278, 8.744], [9.751, 0.504, 12.87], [5.108, 6.982, 12.719], [3.459, 10.0, 8.703], [3.044, 3.117, 13.731], [0.466, 3.497, 6.731], [2.461, 7.602, 8.683], [2.476, 4.131, 14.863], [6.526, 1.433, 5.64], [1.264, 8.127, 13.253], [8.234, 2.994, 7.393], [7.833, 10.176, 10.604], [9.153, 5.465, 6.663], [5.606, 5.582, 12.1], [6.338, 0.69, 16.314], [6.089, 9.77, 6.874], [8.734, 1.022, 10.523], [5.774, 0.363, 13.085], [8.081, 5.749, 8.982], [10.362, 8.542, 10.752], [0.29, 2.401, 11.295], [5.876, 3.805, 6.254], [9.514, 4.2, 19.472], [0.01, 6.928, 10.656], [6.068, 5.997, 10.603], [1.503, 3.316, 10.753], [10.291, 7.312, 7.976], [7.688, 7.738, 7.451], [4.943, 3.433, 7.564], [8.483, 2.704, 12.651], [8.811, 6.591, 7.784], [9.366, 3.856, 6.511], [3.839, 0.305, 6.209], [3.821, 8.39, 10.842], [5.399, 0.698, 6.606], [3.411, 5.532, 14.823], [9.327, 5.088, 12.059], [6.878, 4.946, 12.9], [2.839, 7.991, 13.282], [0.214, 5.824, 11.838], [8.038, 4.151, 12.096], [5.242, 8.067, 8.664], [7.495, 3.834, 10.594], [0.592, 6.671, 13.163], [3.756, 8.474, 9.235], [8.5, 3.417, 5.121], [6.584, 8.789, 8.041], [2.91, 2.614, 11.161], [0.636, 8.967, 14.496], [1.533, 9.385, 7.06], [3.312, 3.668, 7.354], [7.314, 9.8, 9.09], [6.332, 0.417, 14.637], [0.505, 9.265, 9.453], [5.182, 1.82, 7.796], [9.45, 1.699, 11.814], [7.524, 10.5, 17.212], [3.924, 2.933, 12.408], [1.046, 8.33, 8.239], [0.797, 9.008, 11.978], [7.776, 9.724, 23.228], [4.278, 0.66, 24.756], [0.857, 6.966, 20.876], [0.729, 0.236, 19.298], [0.738, 9.505, 20.991], [4.396, 5.427, 19.388], [7.77, 9.458, 21.082], [0.493, 7.041, 16.411], [9.579, 2.681, 20.7], [9.524, 5.592, 22.947], [0.772, 4.473, 23.232], [2.526, 0.336, 22.944], [2.524, 5.583, 22.938], [5.814, 7.267, 15.415], [9.526, 0.341, 22.936], [4.12, 1.704, 20.424], [0.681, 5.448, 19.454], [6.026, 7.059, 24.329], [0.774, 0.658, 24.757], [0.824, 4.188, 21.124], [4.538, 0.173, 19.028], [0.772, 3.1, 24.707], [6.126, 6.541, 19.212], [2.878, 3.407, 16.292], [4.271, 3.102, 24.71], [7.894, 5.509, 19.44], [2.524, 3.058, 22.75], [4.324, 9.434, 21.087], [6.03, 2.771, 20.639], [7.773, 5.912, 24.763], [5.904, 4.005, 18.806], [0.867, 1.624, 20.876], [8.2, 7.84, 16.682], [4.906, 0.377, 17.031], [9.525, 8.315, 22.75], [6.025, 8.313, 22.746], [6.028, 8.04, 20.65], [9.526, 7.062, 24.335], [4.275, 5.91, 24.752], [7.85, 6.948, 20.935], [9.526, 3.065, 22.749], [7.525, 4.24, 21.033], [2.526, 7.057, 24.325], [2.525, 8.309, 22.742], [9.527, 1.808, 24.33], [6.027, 0.34, 22.939], [6.026, 1.806, 24.334], [2.494, 2.898, 20.602], [7.797, 1.674, 20.962], [7.776, 0.658, 24.756], [0.775, 9.723, 23.228], [2.526, 1.806, 24.335], [9.549, 8.047, 20.63], [2.573, 4.498, 19.279], [7.775, 8.354, 24.702], [2.515, 8.298, 20.6], [4.274, 8.351, 24.7], [7.777, 3.1, 24.704], [4.275, 4.468, 23.232], [6.026, 5.588, 22.94], [7.776, 4.475, 23.234], [9.44, 9.403, 19.089], [8.327, 8.618, 14.072], [4.069, 6.971, 20.587], [0.778, 8.352, 24.701], [4.277, 9.722, 23.228], [2.644, 9.834, 19.192], [7.773, 0.236, 19.429], [0.777, 5.911, 24.758], [0.605, 4.524, 17.536], [6.02, 3.061, 22.753], [4.082, 6.029, 17.44], [7.64, 7.363, 15.234], [9.417, 0.129, 15.492], [4.405, 4.184, 21.065], [0.938, 4.441, 14.773], [9.612, 9.825, 14.137], [6.178, 1.436, 19.124], [0.787, 9.551, 17.354], [6.721, 2.296, 16.408], [6.577, 3.89, 17.068], [8.014, 4.774, 17.334], [6.056, 9.358, 19.162], [1.582, 8.035, 17.1], [9.514, 1.384, 19.086], [1.456, 3.001, 17.259], [8.473, 5.986, 14.924], [5.035, 1.758, 12.636], [5.667, 4.715, 16.036], [1.938, 7.276, 18.635], [1.917, 1.969, 18.669], [0.499, 2.062, 16.42], [3.124, 7.967, 16.134], [4.24, 6.611, 15.902], [10.1, 5.249, 15.931], [9.224, 9.456, 17.111], [9.537, 6.672, 19.069]]}, "run_times": ["melt and quench of 2 cells with the learned potential PET-MAD, 64 runs (169 atoms): 4,422 to 5,879 s each on 4 vCPUs (AMD EPYC).", "r²SCAN relaxation, 128 runs (169 atoms): 109 to 1,428 s each on 16 vCPUs (AMD EPYC, Intel Xeon).", "HSE06 single point, 4 runs (169 atoms): 686 to 1,022 s each on 16 vCPUs (AMD EPYC)."]}